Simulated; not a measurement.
{"formula": "Ag2GeTeS2", "space_group": "Imm2", "property": "point defect", "of": {"defect": "Ho on Ag's site"}, "method": {"name": "r²SCAN+rVV10 supercell at one k-point, searched from several starting structures in PBEsol, corrected for its size, and set against HSE06's band edges, with the 4f electrons of Ho held in the core, as many as Ho³⁺ has", "program": "VASP 6.6.1, with our DFT code for the band edges and the permittivity, and pydefect 0.10.1 for the correction", "known_error": "This sort of defect wasn't checked systematically, but donors' levels deeper than 0.1 eV were 0.4 eV from measured ones on average, and anion vacancies' 0.6 eV; any level at which the 4f shell of Ho gains or loses an electron is missing, and so is any charge that needs one; formation energies were 0.5 eV off for Schottky and Frenkel pairs, nearly all in halides, and a like calculation of neutral oxygen vacancies was 0.8 eV off."}, "notes": ["Only the nearest neighbours are listed, so longer bonds may be left out.", "The remaining notes are on the crystal's structure and ground state.", "r²SCAN+rVV10 puts Cu's and Ag's filled d levels too high, so such a compound's gap is typically 0.6 to 1.1 eV too narrow, and can close."], "caution": "Some of these results are doubtful; see the notes after them.", "structure": {"cell": {"a": 4.113, "b": 11.938, "c": 6.065}, "sites": [["Ag", "4d", 0, 0.3204, 0], ["Ge", "2a", 0, 0, 0.0779], ["Te", "2b", 0, 0.5, 0.3006], ["S", "4d", 0, 0.1577, 0.2643]], "relaxed_in": "r²SCAN+rVV10", "starting_structure": "a calculated one, made by putting other elements into a structure from the Materials Project or the Crystallography Open Database and relaxing it with the learned potential PET-OMat"}, "values": {"host_band_gap_eV": 0.98, "stable_charges": [2, 0], "further_charges_may_be_stable": true, "transition_levels": [{"charges": "+2/0", "above_valence_band_eV": 0.78, "below_conduction_band_eV": 0.21}], "formation_energy_with_fermi_level_at_valence_band_top_eV": {"+2": 0.94, "+1": 1.8, "0": 2.5, "-1": 3.5, "-2": 4.89}, "formation_energy_with_fermi_level_in_mid_gap_eV": 1.93, "growth_for_these_energies": {"favours_the_defect": "most", "chemical_potentials_from_elements_at_0_K_eV": {"Ho": -5.19, "Ag": -0.05}, "in_equilibrium_with": ["the phases into which the crystal would decompose, in its place", "elemental Ge", "solid Ag₂Te from the Materials Project", "solid GeS₂ from the Materials Project", "solid GeTe from Alexandria", "solid Ho₂S₃ from the Materials Project"]}, "capture_of_a_carrier": {"charge_before": 0, "captures": "hole", "zero_phonon_line_eV": 0.7, "relaxation_energy_eV": 0.54, "mean_phonon_energy_meV": 11, "huang_rhys_factor": null, "classical_barrier_to_nonradiative_capture_eV": 0.01, "emission_peak_if_radiative_eV": null, "emission_width_at_300_K_eV": null}}, "ground_state": {"method": "r²SCAN+rVV10", "program": "our DFT code", "energy_above_hull_meV_per_atom": 37, "magnetic_order": "none"}, "notes_on_the_results": {"notes": ["Charges from +2 to −2 were calculated, in a supercell of 48 atoms whose images lie 10.2 Å apart. There, at one mean-value k-point, away from Γ, VASP relaxed 19 defect structures with PBEsol, and then, with r²SCAN+rVV10, the best at each charge that the defect held. A relaxation stops, often at its first step in the second functional, once it is predicted to gain under 4 meV more in the first or 8 meV in the second, and that gain is counted. One that runs out of steps may have up to 50 meV left. The size correction (after Kumagai and Oba) uses a static permittivity of 9.9 to 12.3 by axis, from our DFT code's perturbation theory with r²SCAN. That functional gives this crystal a direct gap of only 0.42 eV, so the permittivity is a rough one, from a coarse k-mesh that avoids the points of high symmetry.", "Aligned by the mean electrostatic potential, HSE06's valence-band top lies 0.39 eV below r²SCAN+rVV10's, and its conduction-band bottom 0.20 eV above r²SCAN+rVV10's, whose gap is 0.39 eV with the supercell's settings. These values leave out spin–orbit coupling, which hardly changes the ground state's gap. Unless it is said below, a deep level stays put while those edges move, so its depth changes by that edge's shift.", "The level (+2/0) takes more than one electron at once, but there the charge +1 lies 0.08 eV higher, so near that a negative U isn't shown. No negative state was found to be stable in the gap (though the crossing (0/−1) lies only 0.02 eV inside the conduction band).", "At a charge of +2, it has 3 S at 2.59 to 2.63 Å and 1 Te at 3.25 Å, where Ag had 3 S at 2.52 Å and 1 Te at 2.81 Å, and lies 0.8 Å off the site. At a charge of 0, it has 3 S at 2.59 to 2.66 Å and 2 Te at 2.97 to 3.22 Å, where Ag had 3 S at 2.52 Å and 1 Te at 2.81 Å, and lies 0.7 Å off the site, and one Te atom has moved 1.1 Å towards the defect's site.", "At a charge of −2 it or the atoms near it can rearrange, but the best such structure that was found misses being stable by 0.43 eV where it comes nearest: it has 3 S at 2.51 to 2.66 Å and 2 Te at 3.17 to 3.32 Å, where Ag had 3 S at 2.52 Å and 1 Te at 2.81 Å (of which 1 Te is now 4.01 Å away), and lies 1.5 Å off the site, and one Ge atom has moved 1.6 Å off its site.", "These energies put the crystal 37 meV per atom above its competing phases of other formulas, so it is taken as level with them, which narrows the chemical potentials' range or fixes them.", "At a charge of 0 the defect can capture a hole from the valence-band top, which frees 0.70 eV. The atoms then move, by 24.6 amu^½ Å in mass-weighted distance, and give 0.54 eV to phonons, so the emission peaks at 0.16 eV. By the forces that set off that motion, the phonons' mean energy is 11 meV, and so the Huang–Rhys factor is 50. That makes the band 0.18 eV wide at half its height in the cold, and 0.39 eV at 300 K. The two states' parabolas cross 0.01 eV up, which is the classical barrier to capture without light. Any error in HSE06's gap passes into these energies. This capture is at the level (+1/0), 0.70 eV above the valence-band top and 0.29 eV below the conduction-band bottom. That isn't among the levels above, since the state at a charge of +1 misses being stable by 0.08 eV where it comes nearest. In that state, with one unpaired electron and 54% of the atoms' spin on one Te, one Ge and one Ho, it has 3 S at 2.52 to 2.65 Å and 1 Te at 3.28 Å, where Ag had 3 S at 2.52 Å and 1 Te at 2.81 Å, and lies 0.8 Å off the site. Stiff modes rule the phonons' mean energy, and far softer ones the atoms' motion, so that Huang–Rhys factor can't be trusted. This isn't the light of a transition within Ho's own d or f shells, which wasn't calculated. By these energies so much of what the capture frees goes to phonons that it would hardly give light, so its peak and width are only for information. In our tests in GaN, this method's emission peaks were 0.15 to 0.9 eV too low.", "At a charge of 0 and −2 at least one starting structure didn't settle, or rearranged the whole cell, and is left out. The 4f electrons of Ho are held in the core, so any band edge, level or trapping that they would bring is left out.", "These further numbers aren't settled. At a charge of +1 the search for a trapped electron found one that is bound by 0.15 eV, but only 23% of it lies on its leading atom. The distortion that traps the electron costs 0.39 eV, so that its light would peak at 0.44 eV."]}, "run_times": {"this_property": ["Our DFT code, r²SCAN single point, 2 runs (6 atoms): 9 s (64 k-points) and 15 s (240 k-points) on 4 vCPUs (AMD EPYC).", "Our DFT code, r²SCAN single point with band energies, 2 runs (6 atoms, 144 k-points): 9 s (bands at 4 k-points) and 29 s (bands at 162 k-points) on 4 vCPUs (AMD EPYC).", "Our DFT code, HSE06 single point with band energies (6 atoms, 135 k-points, bands at 1 k-point): 70 s on 16 vCPUs (AMD EPYC).", "Our DFT code, HSE06 single point (6 atoms, 135 k-points): 60 s on 16 vCPUs (AMD EPYC).", "Our DFT code, r²SCAN single point with band energies (6 atoms, 135 k-points, bands at 4 k-points): 11 s on 4 vCPUs (Intel Xeon 6975P-C).", "Our DFT code, r²SCAN DFPT permittivity and Born charges with their ground state (6 atoms, 48 k-points): 1.7 min on 4 vCPUs (AMD EPYC).", "Our DFT code, r²SCAN DFPT Γ-point phonons with their ground state (6 atoms, 48 k-points): 5.9 min on 4 vCPUs (AMD EPYC 9R45).", "pydefect, finite-size charge corrections, 23 runs: 2 to 3 s each on 4 vCPUs, summing to 53 s.", "Its runs, timed or not, include those on the perfect crystal, and any on an element, but not those behind its hull of competing phases."]}}